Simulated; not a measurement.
{"material": "amorphous SiO₂/largely crystalline HfO₂ with an oxide layer of 75% B and 25% Hg", "family": "dipole layers between amorphous silica and largely crystalline hafnia", "design": {"dopant": "Hg", "codopant": "B", "share": 75}, "added_cations_1e14_per_cm2": {"B": 5.44, "Hg": 1.81}, "method": "Learned potentials made this structure. NEP89 quenched the two films, and PET-MAD relaxed them, and then, with every mass set to 25 u, melted the middle of the stack at 5000 K, held it at 3200 K for 4.5 ps, cooled it to 1400 K in 9 ps and then to 100 K, and relaxed it. r²SCAN at 500 eV (PAW, Γ point, dipole correction) then relaxed it for up to 12 steps, towards 0.12 eV/Å. Atoms tagged 0 stayed where the potentials put them, and those tagged 2 moved as one body. The undoped stacks' and crystalline oxides' values were calculated beforehand in the DFT code, with the same PAW files. A threshold shift is the vacuum step of a blank, which is the same stack with a layer of HfO₂, less this stack's.", "check_against_measurements": "This method missed its check: for six elements, differences between mean shifts were 0.32 V off, where 0.25 was allowed and predicting no change gives 0.44. That supports a large change's direction, and not its size. The other quantities are unchecked. No measured shift was compared for B. No measured shift was compared for Hg.", "limits": "There is no silicon channel, gate metal or fixed charge, and the layer was put at the interface by hand. The potentials have no explicit long-range electrostatics. PET-MAD's energies favour large dipoles more than r²SCAN's do, so it probably exaggerates differences between layers. The slab's free faces can set its gap. The melt's height is fixed by an assumed volume for each oxide, which the added thickness mostly repeats.", "note": "This is one small glass. Its step scatters from glass to glass by 0.6 to 1.2 V, depending on the layer, so only the mean of many is a prediction. A state's shares are as the DFT code divides it among the atoms, and another division would give other shares.", "zero_of_the_shifts": "The blank only adds HfO₂ to HfO₂, which should shift nothing, yet its vacuum step lies 0.26 ± 0.05 V from that of the stack with no layer, for an unknown cause. So the zero of these shifts is unsure by about that much, and those from the blank were mostly more negative than the measured ones.", "threshold_shift_of_all_cells_V": {"mean": -0.563, "standard_error": 0.1, "cells": 96, "mean_from_the_stack_with_no_layer": -0.303}, "r2SCAN": {"vacuum_step_hafnia_less_silica_eV": 0.19, "slab_gap_eV": 1.35, "highest_filled_state_shares": {"O": 0.96, "Si": 0.0, "Hf": 0.04, "B": 0.0, "Hg": 0.0}, "lowest_empty_state_shares": {"O": 0.46, "Si": 0.01, "Hf": 0.03, "B": 0.01, "Hg": 0.48}, "threshold_shift_V": -2.189, "largest_force_left_eV_per_angstrom": 0.699, "dopants": {"B": {"effective_coordination_number": 2.98, "oxygen_bond_angstrom": 1.371, "share_of_its_oxygens_on_Si": 0.24, "share_of_its_oxygens_on_Hf": 0.71}, "Hg": {"effective_coordination_number": 3.14, "oxygen_bond_angstrom": 2.203, "share_of_its_oxygens_on_Si": 0.25, "share_of_its_oxygens_on_Hf": 0.88}}, "Si_O_Si_bridges": 45, "oxygens_on_one_Si": 6, "O_O_bonds": 0}, "HSE06_on_that_structure": {"vacuum_step_hafnia_less_silica_eV": 0.216, "slab_gap_eV": 2.465}, "structure_from_the_learned_potentials": {"cell_angstrom": [10.5, 10.5, 28.0], "elements": "O O O O Si O O Si O O O Si O O Si O O Si O O O O O O O O O O Si O Si O Si O O Si O Si O O O O Si O Si O O Si O O Si Si Si O O Si O O O O O Si Si O Si Si O Si Si Si O O O O O O O O O O O Hf Hf O Hf Hf O O O O O O O O O O O O O Hf O Hf O Hf O O O Hf O O O O Hf O O O O O Hf O Hf O Hf Hf Hf Hf Hf Hf Hf Hf O O O Hf Hf O O Hf O O O Hf O Hf B O O O O O O B Hg O Hg O B B B O O B O", "tags": "1011110101001111001100110100100110001000100101010101011100000001010010011121111122212121112221212222221212111222111122121121111121221222222211121111111111111111111", "positions_angstrom": [[1.195, 1.809, 9.878], [8.316, 8.392, 5.285], [4.193, 4.911, 9.271], [2.403, 0.664, 11.902], [2.046, 2.086, 11.274], [7.915, 4.692, 12.027], [6.318, 6.711, 5.107], [4.531, 3.544, 10.072], [1.421, 1.264, 5.361], [6.24, 0.33, 10.415], [6.534, 1.057, 5.786], [5.37, 5.598, 5.798], [3.915, 10.05, 9.893], [5.499, 5.465, 13.163], [9.367, 9.196, 12.465], [9.628, 3.082, 12.769], [9.181, 1.003, 5.427], [1.27, 0.757, 8.658], [8.169, 10.218, 12.113], [7.919, 2.131, 11.102], [0.269, 9.429, 5.562], [5.67, 9.144, 5.594], [8.948, 7.72, 11.947], [3.284, 7.504, 8.963], [2.613, 5.385, 7.402], [6.702, 6.633, 10.986], [7.86, 4.992, 7.963], [8.038, 2.604, 7.144], [6.391, 5.25, 11.858], [3.978, 0.631, 5.562], [2.709, 4.539, 6.018], [9.105, 6.315, 9.731], [2.792, 8.882, 9.78], [3.137, 3.019, 6.315], [5.168, 0.045, 7.859], [8.206, 8.943, 8.186], [1.475, 9.685, 9.18], [0.126, 0.5, 5.944], [1.202, 4.577, 5.425], [2.591, 0.856, 7.731], [3.297, 3.048, 10.929], [9.595, 8.329, 7.607], [6.825, 8.054, 5.868], [2.49, 8.549, 11.35], [2.78, 1.459, 6.23], [4.89, 2.203, 9.214], [8.992, 4.563, 5.623], [8.16, 7.284, 10.609], [10.44, 6.802, 5.633], [6.305, 1.274, 12.978], [10.389, 5.257, 6.106], [1.828, 9.696, 12.345], [3.793, 6.082, 8.242], [0.257, 9.721, 11.882], [9.45, 3.822, 9.982], [7.132, 0.842, 11.654], [3.939, 5.173, 5.13], [8.042, 10.459, 7.62], [7.034, 8.044, 7.497], [0.086, 0.824, 7.557], [4.993, 6.322, 7.199], [9.786, 8.22, 5.992], [7.77, 4.099, 6.613], [8.04, 8.689, 9.756], [9.235, 4.966, 8.832], [5.035, 0.57, 9.365], [6.305, 4.276, 5.955], [5.329, 0.082, 6.236], [8.752, 3.453, 11.428], [7.97, 1.132, 6.508], [10.423, 5.112, 7.74], [2.057, 9.46, 13.909], [4.499, 3.53, 19.266], [10.051, 3.515, 19.214], [5.834, 7.007, 22.839], [9.94, 6.988, 19.045], [3.701, 0.377, 16.889], [6.056, 9.165, 17.543], [4.143, 0.017, 19.299], [8.667, 9.096, 17.587], [8.597, 1.756, 21.077], [1.877, 8.752, 22.465], [4.463, 0.004, 21.366], [9.012, 4.202, 16.541], [9.71, 3.506, 21.366], [1.97, 6.941, 16.9], [5.875, 5.25, 20.883], [7.359, 4.486, 14.891], [3.379, 8.39, 16.376], [7.53, 9.182, 15.306], [8.276, 7.002, 22.891], [3.024, 0.003, 22.89], [3.348, 5.254, 21.078], [8.616, 6.377, 15.786], [0.583, 7.005, 22.837], [0.873, 5.208, 17.23], [5.834, 3.503, 22.841], [0.626, 8.752, 20.88], [3.024, 3.503, 22.893], [1.876, 5.253, 22.465], [8.275, 0.003, 22.889], [7.129, 8.752, 22.467], [3.043, 5.522, 15.767], [1.877, 1.751, 22.465], [0.894, 0.174, 17.386], [0.625, 5.254, 20.879], [9.977, 0.022, 19.366], [7.361, 7.601, 16.764], [4.699, 6.914, 18.99], [3.347, 1.755, 21.077], [8.599, 8.753, 21.076], [8.596, 5.254, 21.075], [5.78, 5.087, 18.716], [4.248, 1.099, 14.092], [2.123, 8.015, 18.574], [8.927, 0.54, 15.45], [8.275, 3.505, 22.893], [5.875, 1.745, 20.883], [1.92, 3.769, 16.069], [0.624, 1.744, 20.881], [5.077, 5.158, 15.189], [5.381, 4.351, 16.946], [7.127, 1.752, 22.467], [4.19, 8.761, 18.23], [0.068, 8.843, 18.412], [9.393, 5.155, 18.291], [2.133, 10.044, 15.873], [0.254, 1.702, 18.658], [4.462, 3.504, 21.369], [4.12, 1.736, 18.311], [3.024, 7.003, 22.891], [5.875, 8.751, 20.883], [0.699, 8.318, 16.395], [9.713, 0.004, 21.364], [7.127, 5.253, 22.467], [3.347, 8.753, 21.076], [0.584, 3.505, 22.835], [4.462, 7.005, 21.366], [5.834, 0.004, 22.839], [0.583, 0.004, 22.837], [7.49, 6.169, 18.231], [7.35, 0.149, 16.936], [8.535, 1.672, 17.935], [9.713, 7.004, 21.364], [0.401, 3.278, 13.29], [1.392, 3.008, 12.426], [6.24, 1.66, 18.025], [6.254, 1.062, 15.362], [2.142, 1.572, 15.14], [9.549, 9.183, 14.064], [5.767, 6.846, 15.842], [5.621, 1.102, 14.172], [5.103, 8.487, 13.426], [0.594, 3.714, 14.552], [8.2, 2.509, 14.908], [3.735, 3.242, 15.066], [7.406, 2.412, 18.348], [8.683, 9.788, 14.896], [3.4, 1.945, 14.747], [2.085, 2.576, 17.815], [5.756, 4.025, 10.988], [8.339, 5.052, 15.697], [7.418, 3.667, 18.821]]}, "structure_after_r2SCAN": {"cell_angstrom": [10.5, 10.5, 28.0], "elements": "O O O O Si O O Si O O O Si O O Si O O Si O O O O O O O O O O Si O Si O Si O O Si O Si O O O O Si O Si O O Si O O Si Si Si O O Si O O O O O Si Si O Si Si O Si Si Si O O O O O O O O O O O Hf Hf O Hf Hf O O O O O O O O O O O O O Hf O Hf O Hf O O O Hf O O O O Hf O O O O O Hf O Hf O Hf Hf Hf Hf Hf Hf Hf Hf O O O Hf Hf O O Hf O O O Hf O Hf B O O O O O O B Hg O Hg O B B B O O B O", "tags": "1011110101001111001100110100100110001000100101010101011100000001010010011121111122212121112221212222221212111222111122121121111121221222222211121111111111111111111", "positions_angstrom": [[1.195, 1.821, 9.87], [8.316, 8.392, 5.285], [4.129, 4.918, 9.3], [2.354, 0.641, 11.88], [2.042, 2.092, 11.262], [7.884, 4.708, 11.993], [6.318, 6.711, 5.107], [4.524, 3.54, 10.043], [1.421, 1.264, 5.361], [6.248, 0.287, 10.37], [6.534, 1.057, 5.786], [5.37, 5.598, 5.798], [3.886, 10.097, 9.874], [5.346, 5.473, 12.968], [9.362, 9.179, 12.474], [9.587, 3.025, 12.682], [9.181, 1.003, 5.427], [1.27, 0.757, 8.658], [8.314, 10.284, 11.961], [7.817, 2.165, 11.067], [0.269, 9.429, 5.562], [5.67, 9.144, 5.594], [8.894, 7.716, 11.982], [3.301, 7.529, 8.906], [2.613, 5.385, 7.402], [6.692, 6.651, 10.911], [7.86, 4.992, 7.963], [8.038, 2.604, 7.144], [6.36, 5.265, 11.753], [3.978, 0.631, 5.562], [2.709, 4.539, 6.018], [9.129, 6.307, 9.75], [2.818, 8.89, 9.708], [3.137, 3.019, 6.315], [5.168, 0.045, 7.859], [8.206, 8.943, 8.186], [1.465, 9.687, 9.191], [0.126, 0.5, 5.944], [1.202, 4.577, 5.425], [2.591, 0.856, 7.731], [3.325, 2.999, 10.962], [9.595, 8.329, 7.607], [6.825, 8.054, 5.868], [2.585, 8.498, 11.282], [2.78, 1.459, 6.23], [4.882, 2.206, 9.179], [8.992, 4.563, 5.623], [8.167, 7.286, 10.595], [10.44, 6.802, 5.633], [6.306, 1.093, 12.936], [10.389, 5.257, 6.106], [1.926, 9.629, 12.256], [3.793, 6.082, 8.242], [0.346, 9.535, 11.996], [9.428, 3.802, 9.957], [7.149, 0.815, 11.591], [3.939, 5.173, 5.13], [8.042, 10.459, 7.62], [7.034, 8.044, 7.497], [0.086, 0.824, 7.557], [4.993, 6.322, 7.199], [9.786, 8.22, 5.992], [7.77, 4.099, 6.613], [8.064, 8.69, 9.755], [9.235, 4.966, 8.832], [5.038, 0.586, 9.346], [6.305, 4.276, 5.955], [5.329, 0.082, 6.236], [8.695, 3.457, 11.383], [7.97, 1.132, 6.508], [10.423, 5.112, 7.74], [2.386, 9.323, 13.794], [4.328, 3.703, 19.079], [9.864, 3.626, 19.057], [5.642, 7.134, 22.69], [9.742, 7.1, 18.894], [3.554, 0.551, 16.771], [5.823, 9.26, 17.344], [3.988, 0.158, 19.175], [8.471, 9.169, 17.342], [8.404, 1.882, 20.928], [1.684, 8.879, 22.317], [4.27, 0.13, 21.218], [8.813, 4.516, 16.352], [9.518, 3.632, 21.217], [1.792, 7.031, 16.878], [5.682, 5.377, 20.734], [7.113, 4.515, 14.737], [3.218, 8.508, 16.37], [7.293, 9.397, 15.101], [8.084, 7.128, 22.743], [2.832, 0.13, 22.741], [3.155, 5.38, 20.929], [8.224, 6.582, 15.368], [0.391, 7.132, 22.689], [0.704, 5.302, 17.133], [5.642, 3.63, 22.692], [0.434, 8.878, 20.732], [2.832, 3.63, 22.745], [1.684, 5.38, 22.317], [8.083, 0.129, 22.741], [6.936, 8.879, 22.318], [2.857, 5.647, 15.616], [1.684, 1.878, 22.317], [0.77, 0.265, 17.354], [0.432, 5.38, 20.731], [9.692, 0.147, 19.197], [7.159, 7.778, 16.547], [4.514, 7.014, 18.863], [3.155, 1.881, 20.928], [8.406, 8.879, 20.928], [8.404, 5.381, 20.927], [5.636, 5.248, 18.615], [4.186, 1.239, 13.908], [1.941, 8.172, 18.501], [8.765, 0.683, 15.374], [8.083, 3.631, 22.744], [5.682, 1.872, 20.735], [1.745, 3.919, 15.995], [0.432, 1.871, 20.733], [4.857, 5.124, 14.964], [5.253, 4.674, 16.774], [6.935, 1.878, 22.319], [4.014, 8.87, 18.253], [-0.134, 8.956, 18.327], [9.188, 5.272, 18.18], [1.988, 10.214, 15.893], [0.061, 1.818, 18.584], [4.269, 3.631, 21.221], [3.94, 1.883, 18.235], [2.832, 7.13, 22.742], [5.683, 8.878, 20.734], [0.553, 8.386, 16.305], [9.52, 0.131, 21.216], [6.935, 5.38, 22.319], [3.155, 8.88, 20.928], [0.392, 3.632, 22.687], [4.27, 7.132, 21.218], [5.642, 0.131, 22.69], [0.391, 0.13, 22.689], [7.299, 6.356, 17.976], [7.123, 0.301, 16.821], [8.341, 1.831, 17.764], [9.52, 7.131, 21.216], [0.337, 3.268, 13.222], [1.374, 3.011, 12.394], [6.05, 1.826, 17.909], [6.081, 1.281, 15.308], [2.009, 1.523, 14.887], [9.444, 9.3, 14.073], [5.512, 7.041, 15.332], [5.545, 1.198, 14.077], [4.247, 8.258, 14.247], [0.467, 3.736, 14.481], [8.131, 2.652, 14.847], [3.556, 3.287, 14.979], [7.229, 2.57, 18.195], [8.505, 9.95, 14.801], [3.262, 1.987, 14.591], [1.917, 2.69, 17.671], [5.797, 4.013, 10.878], [8.064, 5.246, 15.461], [7.262, 3.84, 18.646]]}, "run_times": ["melt and quench of 2 cells with the learned potential PET-MAD, 64 runs (163 atoms): 2,008 to 6,392 s each on 4 vCPUs (AMD EPYC, Intel Xeon).", "r²SCAN relaxation, 120 runs (163 atoms): 135 to 1,587 s each on 16 vCPUs (AMD EPYC, Intel Xeon).", "HSE06 single point, 3 runs (163 atoms): 745 to 1,022 s each on 16 vCPUs (Intel Xeon)."]}